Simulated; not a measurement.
{"formula": "C10H19Cl2N5O2", "space_group": "P2_1", "property": "Bader charges", "method": {"name": "r²SCAN+rVV10, with Bader's analysis of the density", "program": "our DFT code", "known_error": "In our tests on over 100 crystals, our DFT code's and VASP's mean charges of an element differed by 0.01 e in the median, and by about 0.3 e at most, in perchlorates, where our DFT code's match a calculation with all the electrons."}, "notes": ["Sites are numbered by element in the order of the structure's list, and are given only where an element's atoms differ by 0.05 e or more.", "A Bader charge is not an oxidation state: in a salt it's usually smaller, and in an alloy it also counts how the atoms share the space.", "Our own script averages the atoms' charges, and gives any maximum of the density on a bond between two like atoms of a non-metal or metalloid to those atoms.", "The remaining notes are on the crystal's structure and ground state.", "In a crystal of molecules, the gap in r²SCAN+rVV10 was typically 35 to 45% narrower than by G₀W₀ in our tests."], "values": {"mean_charges_e": {"C": 0.6, "H": 0.24, "O": -1.27, "N": -1.3, "Cl": -0.77}, "charges_of_unlike_sites_e": {"C1": 0.05, "C2": 0.43, "C3": 0.39, "C4": 1.54, "C5": 0.37, "C6": 1.54, "C7": 0.31, "C8": -0.03, "C9": 0.35, "C10": 1.08, "H1": 0.05, "H2": 0.06, "H3": 0.49, "H4": 0.18, "H5": 0.49, "H6": 0.04, "H7": 0.49, "H8": 0.09, "H9": 0.06, "H10": 0.57, "H11": 0.47, "H12": 0.07, "H13": 0.06, "H14": 0.53, "H15": 0.04, "H16": 0.08, "H17": 0.12, "H18": 0.2, "H19": 0.47, "N1": -1.15, "N2": -1.37, "N3": -1.31, "N4": -1.36, "N5": -1.32}, "mean_basin_volumes_Å3": {"C": 8.0, "H": 4.9, "O": 18.2, "N": 14.0, "Cl": 34.4}}, "structure": {"cell": {"a": 7.462, "b": 7.329, "c": 13.774, "beta": 105.79}, "sites": [["C", "2a", 0.0245, 0, 0.1529], ["C", "2a", 0.1191, 0.3546, 0.8726], ["C", "2a", 0.1566, 0.2171, 0.814], ["C", "2a", 0.2098, 0.5443, 0.4378], ["C", "2a", 0.2222, 0.9274, 0.1628], ["C", "2a", 0.2602, 0.605, 0.2059], ["C", "2a", 0.279, 0.5787, 0.5506], ["C", "2a", 0.292, 0.3998, 0.608], ["C", "2a", 0.2962, 0.4576, 0.2864], ["C", "2a", 0.3438, 0.182, 0.967], ["H", "2a", 0.008, 0.6076, 0.9041], ["H", "2a", 0.0212, 0.0616, 0.2246], ["H", "2a", 0.0128, 0.6453, 0.563], ["H", "2a", 0.0945, 0.1817, 0.7361], ["H", "2a", 0.1389, 0.8258, 0.542], ["H", "2a", 0.1564, 0.3328, 0.5918], ["H", "2a", 0.1913, 0.7274, 0.6566], ["H", "2a", 0.1701, 0.374, 0.2708], ["H", "2a", 0.2341, 0.8755, 0.0906], ["H", "2a", 0.2425, 0.4079, 0.0305], ["H", "2a", 0.2875, 0.8108, 0.309], ["H", "2a", 0.3228, 0.0377, 0.1874], ["H", "2a", 0.3421, 0.4253, 0.6888], ["H", "2a", 0.3416, -0.01, 0.8525], ["H", "2a", 0.3879, 0.3085, 0.5849], ["H", "2a", 0.4142, 0.6468, 0.5692], ["H", "2a", 0.4085, 0.3724, 0.2744], ["H", "2a", 0.4512, 0.1332, 0.0312], ["H", "2a", 0.4779, 0.5189, 0.4325], ["O", "2a", 0.0416, 0.5342, 0.3961], ["O", "2a", 0.2235, 0.5592, 0.1159], ["N", "2a", 0.1448, 0.7027, 0.5793], ["N", "2a", 0.238, 0.3286, 0.9675], ["N", "2a", 0.2702, 0.7791, 0.235], ["N", "2a", 0.2959, 0.1134, 0.8743], ["N", "2a", 0.3423, 0.5186, 0.39], ["Cl", "2a", 0.2498, 0.0068, 0.438], ["Cl", "2a", 0.3594, 0.7318, 0.805]], "relaxed_in": "r²SCAN+rVV10", "starting_structure": "a measured one from the Crystallography Open Database"}, "ground_state": {"method": "r²SCAN+rVV10", "program": "our DFT code", "energy_above_hull_meV_per_atom": 134, "magnetic_order": "none"}, "notes_on_the_results": {"notes": ["The basins leave out 4% of the cell, where the density is under 0.001 electrons per bohr³."]}, "run_times": {"this_property": ["Our DFT code, r²SCAN+rVV10 single point with Bader charges (76 atoms, 60 k-points): 40 s on 16 vCPUs (AMD EPYC)."]}}